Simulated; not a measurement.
{"formula": "Mn2RuN", "space_group": "R3m", "property": "relaxed structure and formation energy", "method": {"name": "r²SCAN", "program": "dft", "known_error": "On magnetic metals in our tests, it missed measured formation enthalpies by 0.08 eV per atom and volumes by 2% on average. Its competing phases and elements may have used any of our builds. Put on one zero, their energies agreed within 0.13 meV per atom in nine of ten, but about one magnetic run in fifty ended in another state."}, "notes": ["A learned potential took the relaxation's first steps, and DFT finished it. No distortion of lower symmetry was looked for, except any that an order of spins or orbitals brings, so the crystal may be unstable against one.", "The hull is built from a list of measured and predicted phases of these elements, in the same method. Most of those were relaxed by a learned potential and then loosely by DFT, which in a few left the potential's cell as it was.", "In our tests the cohesive energies of 22 transition metals missed by 0.4 eV per atom on average, and a compound carries its elements' errors in proportion.", "The states at the Fermi level are averaged over about 0.1 eV.", "A label such as Mn1 counts that element's sites, in the structure's order.", "Our list of phases has no other structure of this formula, so none was compared.", "r²SCAN can give a metal moments that are too large, or that the real one lacks, and can choose the wrong order.", "r²SCAN's large moments on Mn made several metals' volumes over 5% too large in our tests."], "structure": {"cell": {"a": 2.806, "c": 19.698}, "sites": [["Mn", "3a", 0, 0, 0], ["Mn", "3a", 0, 0, 0.2112], ["Ru", "3a", 0, 0, 0.4401], ["N", "3a", 0, 0, 0.6046]], "relaxed_in": "r²SCAN", "before_relaxation": {"source": "a calculated one from the Alexandria database", "space_group": "R3m", "cell": {"a": 2.759, "c": 19.375}, "sites": [["Mn", "3a", 0, 0, 0], ["Mn", "3a", 0, 0, 0.2165], ["Ru", "3a", 0, 0, 0.444], ["N", "3a", 0, 0, 0.6066]]}}, "values": {"formation_energy_eV_per_atom": -0.295, "energy_above_hull_meV_per_atom": 101, "cohesive_energy_eV_per_atom": 4.68, "band_gap_eV": 0.0, "states_at_fermi_level_per_eV_per_atom": 0.57, "unenhanced_sommerfeld_coefficient_mJ_per_K2_per_mol_of_atoms": 1.33, "density_g_per_cm3": 8.34, "volume_Å3_per_atom": 11.2, "magnetic_order": "antiferromagnetic", "kind_of_order_is_decided_in_this_method": true, "net_moment_μB_per_formula_unit": 0.0, "dimensions_of_bonding": 3, "is_polar": true, "nearest_neighbours_Å": {"Mn–N": 2.01, "Mn–Ru": 2.62}, "neighbours": {"Mn1": "3 N at 2.03 Å, 3 Ru at 2.65 Å and 9 Mn (6 at 2.81 and 3 at 2.90 Å)", "Mn2": "3 N at 2.01 Å, 3 Ru at 2.62 Å and 9 Mn (6 at 2.81 and 3 at 2.90 Å)", "Ru": "6 Mn (3 at 2.62 and 3 at 2.65 Å) and 6 Ru at 2.81 Å [anticuboctahedron]", "N": "6 Mn (3 at 2.01 and 3 at 2.03 Å) [NMn₆ octahedron]"}, "lowest_mixture_of_other_formulas": [{"formula": "Mn3N2", "space_group": "I4/mmm", "share_of_atoms": 0.625, "formation_energy_eV_per_atom": -0.585, "structure_is_from": "the Materials Project"}, {"formula": "MnRu", "space_group": "Pm-3m", "share_of_atoms": 0.25, "formation_energy_eV_per_atom": -0.122, "structure_is_by_analogy": true}, {"formula": "Ru", "share_of_atoms": 0.125}], "energy_above_that_mixture_meV_per_atom": 101}, "notes_on_the_results": {"notes": ["Through its 3 N, each Mn shares edges with 3 Mn, and corners with 9 Mn (Mn–N–Mn 87 to 179°). That count leaves out Ru.", "The formation energy is relative to antiferromagnetic δ-Mn (lower in r²SCAN than its usual form), hcp Ru and N₂ molecules.", "In its magnetic order, a distortion strains the crystal by up to 0.5% and shifts atoms by up to 0.05 Å, which is averaged out in the structure that is given. Before that averaging, Mn2 has 3 N (1 at 1.98 and 2 at 2.02 Å)."]}, "run_times": {"relaxation_and_ground_state": ["The learned potential PET-OMat, first guess at the structure, which DFT may not use (4 atoms): 10 s on 4 vCPUs (AMD EPYC).", "r²SCAN single point, 4 runs (4 atoms, spin-polarised): from 20 s (338 k-points) to 38 s (722 k-points, light settings) on 4 vCPUs (Intel Xeon), summing to 1.9 min.", "r²SCAN relaxation, 2 runs (4 atoms, spin-polarised): 26 s (968 k-points, 7 steps) and 36 s (1,024 k-points, 11 steps) on 4 vCPUs (Intel Xeon).", "r²SCAN relaxation, 9 runs (spin-polarised): from 12 s (8 atoms, 432 k-points, 7 steps) to 1.7 min (8 atoms, 3,136 k-points, 5 steps) on 16 vCPUs, summing to 5.6 min.", "r²SCAN single point, 21 runs: from 6 s (4 atoms, 256 k-points, spin-polarised) to 32 s (8 atoms, 392 k-points, spin-polarised, light settings) on 4 vCPUs (Intel Xeon), summing to 5.7 min.", "r²SCAN single point, 9 runs (spin-polarised): from 6 s (8 atoms, 392 k-points, light settings) to 1.9 min (16 atoms, 1,568 k-points) on 16 vCPUs, summing to 5.2 min.", "r²SCAN single point with band energies (8 atoms, 3,136 k-points, bands at 628 k-points, spin-polarised): 90 s on 16 vCPUs (Intel Xeon).", "Together these used 3.9 vCPU-hours."]}}